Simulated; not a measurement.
{"formula": "AgGaS2", "space_group": "I-42d", "property": "infrared spectrum", "method": {"name": "r²SCAN, from the harmonic vibrations at Γ and the Born charges", "program": "dft", "known_error": "In our tests of r²SCAN on 200 measured infrared and Raman lines of 41 crystals, half of the frequencies were within 1.6% and nine in ten within 7%, soft ones worst, but no intensity was compared with a measurement."}, "notes": ["By symmetry, the optical modes are A1 + 3B1, seen in Raman spectra alone; 3B2 + 6E, seen in both Raman and infrared spectra; and 2A2, seen in neither.", "The lines are at their harmonic, transverse frequencies. Stability away from Γ wasn't calculated. Only some are described one by one, mostly the strongest. Intensities are areas, averaged over directions and for a mole of the formula as it's written. A relative one has the largest as 100. Brackets give the direction of the field that is absorbed. Only the main shares of the kinetic energy are given. A line with no motion named may still stretch bonds.", "The remaining notes are on the crystal's structure and ground state.", "r²SCAN puts Cu's and Ag's filled d levels too high, so such a compound's gap is typically 0.6 to 1.1 eV too narrow, and can close."], "values": {"infrared_active_lines": 9, "strongest_line_cm-1": 314, "its_intensity_km_per_mol": 480, "total_intensity_km_per_mol": 1099, "highest_polar_longitudinal_frequency_cm-1": 390, "lines": [{"frequency_cm-1": 35, "symmetry": "E (⊥ c)", "relative_intensity": 0, "raman_active": true, "kinetic_energy": "Ag 82%"}, {"frequency_cm-1": 157, "symmetry": "E (⊥ c)", "relative_intensity": 4, "raman_active": true, "kinetic_energy": "Ga 64%, S 19%, Ag 17%"}, {"frequency_cm-1": 205, "symmetry": "B2 (∥ c)", "relative_intensity": 30, "raman_active": true, "kinetic_energy": "S 80%"}, {"frequency_cm-1": 218, "symmetry": "E (⊥ c)", "relative_intensity": 17, "raman_active": true, "kinetic_energy": "S 85%"}, {"frequency_cm-1": 314, "symmetry": "E (⊥ c)", "relative_intensity": 100, "raman_active": true, "kinetic_energy": "S 60%, Ga 40%", "motion": "stretches Ga–S"}, {"frequency_cm-1": 356, "symmetry": "B2 (∥ c)", "relative_intensity": 47, "raman_active": true, "kinetic_energy": "S 82%, Ga 18%", "motion": "stretches Ga–S"}, {"frequency_cm-1": 359, "symmetry": "E (⊥ c)", "relative_intensity": 30, "raman_active": true, "kinetic_energy": "S 83%, Ga 17%", "motion": "stretches Ga–S"}], "all_absorbing_lines_cm-1": [35, 64, 97, 157, 205, 218, 314, 356, 359], "their_relative_intensities": [0, 0, 1, 4, 30, 17, 100, 47, 30]}, "structure": {"cell": {"a": 5.758, "c": 10.384}, "sites": [["Ag", "4a", 0, 0, 0], ["Ga", "4b", 0, 0, 0.5], ["S", "8d", 0.2894, 0.25, 0.125]], "relaxed_in": "r²SCAN", "starting_structure": "a measured one from the Crystallography Open Database"}, "measured": ["The measured highest zone-centre phonon that isn't an LO mode is 368 cm⁻¹, a transverse E mode (quoted by Yang et al., Materials, 2018).", "A measured frequency includes anharmonicity, which a harmonic one leaves out, and a mode that the measurement doesn't see can lie higher."], "ground_state": {"method": "r²SCAN", "program": "dft", "energy_above_hull_meV_per_atom": 0, "magnetic_order": "none"}, "notes_on_the_results": {"notes": ["The Born charges, as means over directions and each element's atoms, are 1.06 for Ag, 2.77 for Ga and −1.92 for S."]}, "run_times": {"this_property": ["r²SCAN DFPT Γ-point phonons, permittivity and Born charges with their ground state (8 atoms, 5×5×5 k-mesh, 6×6×6 k-mesh for the field's response in a reduced basis): 2.2 min on 16 vCPUs (Intel Xeon)."]}}